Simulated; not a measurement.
{"material": "amorphous SiO₂/largely crystalline HfO₂ with an oxide layer of 50% Ta and 50% Zr, at 10.9×10¹⁴ cations/cm²", "family": "thinner and thicker dipole layers between amorphous silica and largely crystalline hafnia", "design": {"dopant": "Ta", "codopant": "Zr", "share": 50, "cations": 12}, "added_cations_1e14_per_cm2": {"Ta": 5.44, "Zr": 5.44}, "method": "Learned potentials made this structure. NEP89 quenched the two films, and PET-MAD relaxed them, and then, with every mass set to 25 u, melted the middle of the stack at 5000 K, held it at 3200 K for 4.5 ps, cooled it to 1400 K in 9 ps and then to 100 K, and relaxed it. r²SCAN at 500 eV (PAW, Γ point, dipole correction) then relaxed it for up to 12 steps, towards 0.12 eV/Å. Atoms tagged 0 stayed where the potentials put them, and those tagged 2 moved as one body. The undoped stacks' and crystalline oxides' values were calculated beforehand in the DFT code, with the same PAW files. A threshold shift is the vacuum step of a blank, which is the same stack with a layer of HfO₂, less this stack's. The blank's layer has as many cations as this one. What HSE06 adds to the blank is taken from a blank with eight. No cell was tested for whether bonds still join the silica to the hafnia.", "check_against_measurements": "At this dose the method failed its check. With La, Al and Y, mean shifts from the blank were 0.37 V off, where predicting no shift gives 0.29, though the three came out in the measured order. From the stack with no layer, which wasn't the check's zero, they were 0.20 V off. The measured values were interpolated or scaled from other doses, and the other elements and quantities are unchecked at this one. Measured with Ta alone, in other stacks: about +0.1 V from a cap of unknown dose (Sato et al., VLSI Symposium 2008). No measured shift was compared for Zr.", "limits": "There is no silicon channel, gate metal or fixed charge, and the layer was put at the interface by hand. The potentials have no explicit long-range electrostatics. PET-MAD's energies favour large dipoles more than r²SCAN's do, so it probably exaggerates differences between layers. The slab's free faces can set its gap. The melt's height is fixed by an assumed volume for each oxide, which the added thickness mostly repeats.", "note": "This is one small glass. Its step scatters from glass to glass by 0.6 to 1.2 V, depending on the layer, so only the mean of many is a prediction. A state's shares are as the DFT code divides it among the atoms, and another division would give other shares.", "zero_of_the_shifts": "The blank only adds HfO₂ to HfO₂, which should shift nothing, yet its vacuum step lies 0.41 ± 0.05 V from that of the stack with no layer, for an unknown cause. So the zero of these shifts is unsure by about that much, and those from the blank were mostly more negative than the measured ones. This layer's mean shift is negative from the blank and positive from the stack with no layer, so the calculation doesn't show which way it moves a threshold.", "threshold_shift_of_all_cells_V": {"mean": -0.177, "standard_error": 0.065, "cells": 128, "mean_from_the_stack_with_no_layer": 0.232}, "r2SCAN": {"vacuum_step_hafnia_less_silica_eV": -0.296, "slab_gap_eV": 4.133, "highest_filled_state_shares": {"O": 0.95, "Si": 0.0, "Hf": 0.01, "Ta": 0.01, "Zr": 0.02}, "lowest_empty_state_shares": {"O": 0.39, "Si": 0.01, "Hf": 0.08, "Ta": 0.47, "Zr": 0.05}, "threshold_shift_V": -1.268, "largest_force_left_eV_per_angstrom": 0.07, "dopants": {"Ta": {"effective_coordination_number": 5.17, "oxygen_bond_angstrom": 1.94, "share_of_its_oxygens_on_Si": 0.28, "share_of_its_oxygens_on_Hf": 0.48}, "Zr": {"effective_coordination_number": 5.33, "oxygen_bond_angstrom": 2.089, "share_of_its_oxygens_on_Si": 0.16, "share_of_its_oxygens_on_Hf": 0.56}}, "Si_O_Si_bridges": 41, "oxygens_on_one_Si": 13, "O_O_bonds": 0}, "structure_from_the_learned_potentials": {"cell_angstrom": [10.5, 10.5, 31.0], "elements": "O O O O O O Si O O O O O Si Si O O Si O O Si O O Si Si O O O Si O Si Si O O O O O Si O O O Si O O Si Si Si O Si Si Si Si Si O O Si Si O O O O O Si O O Si O O O O O O O Hf O Hf Hf O Hf Hf Hf O Hf O O O O O O O Hf Hf O Hf Hf O O O O Hf O O O Hf O O O O Hf O O O O O Hf O O O Hf Hf Hf O Hf O O O Hf Hf O O O O O O O O O O Hf Hf O O O Hf O Ta O O Ta O O Ta Ta O O O O O O Ta O Zr O O O O O O O O O O Zr Zr Zr O O O O Ta O O Zr Zr", "tags": "110111010000111101000011111101010110011010100010111110011111100110000001211121212222122121212111212211212112111221112111122221221122122221211122111111111111111111111111111111111111111", "positions_angstrom": [[7.652, 4.441, 10.768], [5.574, 0.315, 12.409], [5.738, 10.232, 6.317], [0.685, 5.664, 11.647], [2.944, 4.346, 19.284], [3.72, 0.069, 10.848], [6.43, 6.566, 7.546], [1.645, 9.855, 9.632], [1.25, 0.537, 7.43], [0.655, 1.933, 5.31], [3.642, 8.702, 6.756], [6.142, 5.999, 9.067], [4.565, 4.098, 11.902], [4.371, 7.098, 10.606], [10.032, 1.38, 9.134], [7.643, 1.748, 11.508], [0.728, 7.141, 7.947], [2.259, 1.833, 9.451], [9.621, 7.134, 5.4], [8.644, 1.46, 8.285], [10.139, 5.967, 7.704], [3.02, 0.403, 5.638], [1.457, 6.913, 11.055], [7.154, 0.516, 12.442], [7.73, 9.574, 12.022], [3.172, 2.242, 15.019], [9.654, 8.901, 10.528], [9.845, 7.905, 14.47], [0.461, 9.756, 5.205], [4.538, 9.694, 11.936], [0.999, 1.764, 8.467], [3.033, 6.726, 11.338], [2.16, 6.698, 7.294], [1.043, 7.148, 9.516], [5.494, 3.154, 10.933], [4.944, 6.432, 6.831], [1.363, 0.512, 5.814], [7.57, 2.461, 9.066], [9.178, 9.328, 14.902], [7.773, 0.113, 8.059], [2.971, 0.355, 9.479], [8.379, 9.39, 5.888], [7.734, 7.104, 10.919], [7.14, 9.61, 6.945], [4.124, 10.233, 6.695], [3.674, 7.267, 7.466], [3.046, 4.165, 11.545], [10.28, 2.947, 6.295], [0.63, 9.525, 10.881], [8.61, 8.292, 11.636], [0.903, 1.051, 13.22], [7.08, 2.905, 10.547], [1.265, 8.344, 11.772], [0.056, 8.493, 7.351], [9.87, 8.713, 5.898], [4.291, 3.381, 14.982], [10.057, 1.493, 13.986], [0.461, 0.255, 11.884], [5.335, 5.764, 11.297], [9.227, 7.617, 12.975], [10.161, 4.262, 13.774], [9.252, 5.818, 6.348], [8.962, 2.128, 6.833], [5.16, 8.402, 11.116], [6.879, 5.821, 10.522], [9.746, 4.379, 5.704], [3.961, 7.389, 9.061], [6.796, 8.162, 7.609], [7.65, 5.815, 6.753], [4.055, 0.388, 8.188], [0.745, 3.134, 7.61], [1.596, 2.391, 12.72], [5.226, 6.76, 24.265], [8.736, 1.78, 22.188], [4.987, 0.162, 19.823], [8.725, 5.735, 20.402], [5.225, 2.876, 25.738], [6.937, 8.496, 21.646], [3.475, 4.172, 25.368], [1.719, 0.519, 20.466], [1.726, 2.876, 25.741], [6.976, 9.423, 25.366], [10.476, 0.393, 23.98], [6.975, 2.922, 23.784], [8.819, 0.503, 18.547], [5.228, 8.128, 25.736], [5.225, 0.068, 25.79], [5.678, 1.182, 18.195], [3.473, 2.921, 23.783], [1.683, 5.733, 20.353], [3.475, 9.422, 25.366], [10.486, 7.083, 19.998], [6.973, 4.172, 25.368], [10.489, 3.224, 21.683], [1.574, 0.524, 18.393], [4.978, 6.31, 18.26], [3.475, 0.394, 23.976], [7.026, 7.215, 20.105], [8.723, 6.758, 24.266], [10.479, 8.172, 23.78], [1.69, 9.54, 21.929], [8.725, 9.633, 21.825], [10.476, 9.42, 25.367], [1.729, 1.769, 22.139], [3.476, 5.645, 23.979], [1.918, 2.794, 17.307], [5.268, 1.874, 22.162], [1.725, 6.758, 24.264], [7.527, 0.912, 13.927], [1.859, 4.261, 21.763], [10.495, 9.767, 20.057], [8.726, 8.127, 25.737], [8.725, 0.069, 25.795], [6.886, 3.226, 21.663], [4.964, 4.336, 21.501], [3.184, 9.554, 19.889], [10.476, 2.92, 23.786], [7.187, 9.357, 17.877], [10.464, 8.372, 21.644], [3.517, 2.97, 21.67], [3.427, 6.993, 20.206], [5.226, 1.509, 24.266], [3.476, 8.171, 23.781], [1.725, 5.318, 25.791], [5.225, 5.318, 25.793], [2.104, 1.074, 16.254], [1.725, 1.508, 24.268], [8.727, 2.877, 25.741], [6.576, 3.836, 17.823], [5.138, 9.561, 21.618], [8.722, 5.318, 25.794], [6.974, 5.644, 23.978], [1.642, 6.994, 22.079], [6.979, 8.173, 23.78], [1.725, 8.126, 25.735], [6.978, 0.396, 23.978], [1.726, 0.067, 25.794], [3.418, 8.398, 21.668], [10.474, 4.172, 25.37], [5.172, 9.116, 18.442], [5.263, 7.075, 22.087], [10.458, 4.591, 20.102], [8.727, 1.509, 24.269], [10.473, 5.644, 23.98], [10.476, 10.006, 18.059], [8.556, 2.524, 16.137], [5.629, 2.583, 15.532], [6.687, 2.237, 16.997], [1.74, 0.182, 14.32], [8.654, 5.845, 18.225], [8.668, 0.671, 20.523], [8.866, 0.686, 15.224], [8.728, 4.291, 21.912], [7.505, 5.079, 15.544], [0.513, 4.901, 16.787], [6.847, 7.8, 16.771], [1.138, 8.526, 17.547], [2.334, 4.968, 14.159], [2.448, 4.52, 17.438], [3.941, 4.435, 16.225], [10.406, 6.819, 17.605], [6.985, 4.712, 20.207], [4.828, 3.914, 13.492], [3.177, 9.918, 16.463], [1.885, 6.314, 18.251], [7.264, 1.921, 20.218], [10.398, 1.731, 20.328], [3.498, 1.583, 20.196], [8.766, 7.054, 22.069], [9.135, 8.541, 17.891], [7.363, 0.257, 16.45], [6.827, 5.888, 17.213], [9.375, 4.47, 15.515], [2.712, 8.747, 14.815], [3.799, 9.069, 13.195], [9.589, 6.749, 15.606], [7.067, 9.89, 20.006], [3.451, 7.39, 16.106], [1.396, 4.295, 12.844], [0.048, 0.536, 16.399], [0.945, 7.999, 14.453], [3.484, 8.019, 17.932], [5.33, 5.955, 20.25]]}, "structure_after_r2SCAN": {"cell_angstrom": [10.5, 10.5, 31.0], "elements": "O O O O O O Si O O O O O Si Si O O Si O O Si O O Si Si O O O Si O Si Si O O O O O Si O O O Si O O Si Si Si O Si Si Si Si Si O O Si Si O O O O O Si O O Si O O O O O O O Hf O Hf Hf O Hf Hf Hf O Hf O O O O O O O Hf Hf O Hf Hf O O O O Hf O O O Hf O O O O Hf O O O O O Hf O O O Hf Hf Hf O Hf O O O Hf Hf O O O O O O O O O O Hf Hf O O O Hf O Ta O O Ta O O Ta Ta O O O O O O Ta O Zr O O O O O O O O O O Zr Zr Zr O O O O Ta O O Zr Zr", "tags": "110111010000111101000011111101010110011010100010111110011111100110000001211121212222122121212111212211212112111221112111122221221122122221211122111111111111111111111111111111111111111", "positions_angstrom": [[7.78, 4.533, 10.694], [5.711, 0.447, 12.183], [5.738, 10.232, 6.317], [0.799, 5.68, 11.674], [3.07, 4.658, 19.256], [3.705, 0.105, 10.861], [6.43, 6.566, 7.546], [1.725, 9.804, 9.546], [1.25, 0.537, 7.43], [0.655, 1.933, 5.31], [3.642, 8.702, 6.756], [6.142, 5.999, 9.067], [4.734, 4.224, 11.928], [4.441, 7.156, 10.594], [10.035, 1.371, 9.127], [7.831, 1.854, 11.481], [0.728, 7.141, 7.947], [2.257, 1.83, 9.447], [9.621, 7.134, 5.4], [8.644, 1.46, 8.285], [10.139, 5.967, 7.704], [3.02, 0.403, 5.638], [1.536, 6.928, 11.042], [7.282, 0.621, 12.388], [7.856, 9.663, 12.017], [3.452, 2.414, 15.002], [9.745, 8.984, 10.501], [10.028, 8.087, 14.408], [0.461, 9.756, 5.205], [4.653, 9.79, 11.881], [0.999, 1.764, 8.467], [3.118, 6.769, 11.338], [2.16, 6.698, 7.294], [1.048, 7.124, 9.515], [5.638, 3.252, 10.967], [4.944, 6.432, 6.831], [1.363, 0.512, 5.814], [7.594, 2.495, 9.041], [9.382, 9.524, 14.809], [7.773, 0.113, 8.059], [2.993, 0.364, 9.472], [8.379, 9.39, 5.888], [7.821, 7.192, 10.877], [7.14, 9.61, 6.945], [4.124, 10.233, 6.695], [3.674, 7.267, 7.466], [3.215, 4.247, 11.574], [10.28, 2.947, 6.295], [0.744, 9.545, 10.834], [8.71, 8.373, 11.615], [1.054, 1.143, 13.135], [7.201, 2.989, 10.535], [1.347, 8.365, 11.734], [0.056, 8.493, 7.351], [9.87, 8.713, 5.898], [4.517, 3.608, 15.001], [10.114, 1.555, 13.725], [0.736, 0.322, 11.783], [5.45, 5.859, 11.316], [9.355, 7.714, 12.948], [10.389, 4.356, 13.869], [9.252, 5.818, 6.348], [8.962, 2.128, 6.833], [5.224, 8.483, 11.042], [6.966, 5.899, 10.5], [9.746, 4.379, 5.704], [3.961, 7.389, 9.061], [6.796, 8.162, 7.609], [7.65, 5.815, 6.753], [4.055, 0.388, 8.188], [0.745, 3.134, 7.61], [1.768, 2.497, 12.724], [5.389, 7.218, 24.198], [8.896, 2.218, 22.11], [5.141, 0.525, 19.768], [8.886, 6.138, 20.351], [5.389, 3.334, 25.671], [7.118, 8.91, 21.583], [3.639, 4.63, 25.301], [1.876, 0.923, 20.387], [1.889, 3.335, 25.674], [7.14, 9.881, 25.299], [10.639, 0.851, 23.913], [7.139, 3.38, 23.717], [8.989, 0.958, 18.471], [5.392, 8.586, 25.669], [5.389, 0.526, 25.723], [5.89, 1.408, 18.107], [3.637, 3.379, 23.716], [1.846, 6.133, 20.31], [3.639, 9.881, 25.299], [10.651, 7.48, 19.937], [7.137, 4.63, 25.301], [10.655, 3.637, 21.614], [1.714, 0.871, 18.302], [5.146, 6.572, 18.221], [3.639, 0.852, 23.909], [7.204, 7.625, 20.036], [8.887, 7.216, 24.199], [10.643, 8.631, 23.713], [1.847, 9.974, 21.866], [8.9, 10.073, 21.774], [10.64, 9.878, 25.3], [1.896, 2.196, 22.052], [3.64, 6.103, 23.912], [2.13, 3.112, 17.177], [5.422, 2.308, 22.097], [1.889, 7.216, 24.197], [7.557, 1.016, 13.896], [2.023, 4.688, 21.725], [10.647, 10.161, 19.982], [8.89, 8.585, 25.67], [8.889, 0.527, 25.728], [7.043, 3.634, 21.594], [5.116, 4.756, 21.438], [3.322, 9.941, 19.825], [10.64, 3.378, 23.719], [7.306, 9.614, 17.847], [10.628, 8.794, 21.58], [3.674, 3.384, 21.584], [3.596, 7.388, 20.14], [5.39, 1.967, 24.198], [3.64, 8.63, 23.714], [1.889, 5.776, 25.724], [5.389, 5.776, 25.726], [2.298, 1.321, 16.216], [1.889, 1.966, 24.201], [8.89, 3.336, 25.674], [6.928, 4.063, 17.808], [5.302, 9.97, 21.55], [8.886, 5.776, 25.727], [7.138, 6.102, 23.911], [1.809, 7.432, 22.009], [7.143, 8.631, 23.713], [1.889, 8.585, 25.668], [7.142, 0.854, 23.911], [1.89, 0.526, 25.726], [3.572, 8.811, 21.603], [10.638, 4.63, 25.303], [5.326, 9.378, 18.472], [5.432, 7.506, 22.027], [10.627, 4.994, 20.049], [8.891, 1.968, 24.202], [10.637, 6.103, 23.913], [10.588, 10.37, 17.986], [8.766, 2.731, 15.998], [5.884, 2.855, 15.541], [6.967, 2.472, 16.971], [1.883, 0.371, 14.308], [8.814, 6.184, 18.174], [8.825, 1.084, 20.455], [9.014, 0.873, 15.1], [8.891, 4.716, 21.847], [7.704, 5.348, 15.508], [0.705, 5.221, 16.801], [6.984, 8.056, 16.753], [1.241, 8.875, 17.427], [2.563, 5.054, 14.197], [2.642, 4.834, 17.4], [4.183, 4.679, 16.227], [10.575, 7.154, 17.585], [7.146, 5.113, 20.14], [5.056, 4.127, 13.506], [3.36, 10.153, 16.459], [2.059, 6.668, 18.221], [7.381, 2.295, 20.168], [10.563, 2.134, 20.264], [3.672, 1.958, 20.124], [8.926, 7.494, 22.004], [9.268, 8.898, 17.892], [7.576, 0.465, 16.396], [6.98, 6.136, 17.171], [9.564, 4.708, 15.562], [2.867, 8.947, 14.81], [4.004, 9.201, 13.206], [9.776, 6.997, 15.592], [7.255, 10.27, 19.949], [3.584, 7.613, 16.105], [1.594, 4.387, 12.897], [0.198, 0.838, 16.292], [1.13, 8.17, 14.341], [3.636, 8.336, 17.913], [5.508, 6.366, 20.218]]}, "run_times": ["melt and quench of 2 cells with the learned potential PET-MAD, 64 runs (183 atoms): 2,191 to 5,471 s each on 4 vCPUs (AMD EPYC, Intel Xeon).", "r²SCAN relaxation, 128 runs (183 atoms): 156 to 1,100 s each on 16 vCPUs (AMD EPYC, Intel Xeon).", "HSE06 single point, 4 runs (183 atoms): 549 to 808 s each on 16 vCPUs (AMD EPYC)."]}